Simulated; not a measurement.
{"formula": "Ca2Pb", "space_group": "Pnma", "property": "point defect", "of": {"defect": "Sn on Pb's site"}, "method": {"name": "r²SCAN supercell at one k-point, searched from several starting structures in PBEsol, corrected for its size, and set against HSE06's band edges", "program": "VASP 6.6.1, with our DFT code for the band edges and the permittivity, and pydefect 0.10.1 for the correction"}, "notes": ["Charges from +2 to −2 were calculated, in a supercell of 48 atoms whose images lie 12.5 Å apart. There, at one mean-value k-point, away from Γ, VASP relaxed 15 defect structures with PBEsol, and then, with r²SCAN, the best at each charge that the defect held. A relaxation stops, often at its first step in the second functional, once it is predicted to gain under 4 meV more in the first or 8 meV in the second, and that gain is counted. One that runs out of steps may have up to 50 meV left. The size correction (after Kumagai and Oba) uses a static permittivity of 23 to 28 by axis, from our DFT code's perturbation theory with r²SCAN. That functional gives this crystal a direct gap of only 0.31 eV, so the permittivity is a rough one, from a coarse k-mesh that avoids the points of high symmetry.", "An electron that might trap itself beside it wasn't sought. Only the nearest neighbours are listed, so longer bonds may be left out.", "The remaining notes are on the crystal's structure and ground state.", "The ground state's two gaps alone don't show whether spin–orbit coupling has inverted the bands.", "Without spin–orbit coupling, the gap in r²SCAN of a compound of Pb, Bi or Po can be far wider than the real one, as it is in PbTe and Bi₂Te₃.", "With spin–orbit coupling a gap in r²SCAN is usually too narrow, unless the bands are inverted, so it needn't be nearer the real one than the gap without."], "structure": {"cell": {"a": 7.991, "b": 5.111, "c": 9.581}, "sites": [["Ca", "4c", 0.021, 0.25, 0.184], ["Ca", "4c", 0.1575, 0.25, 0.5717], ["Pb", "4c", 0.2507, 0.25, 0.8928]], "relaxed_in": "r²SCAN", "starting_structure": "a calculated one from the Materials Project"}, "values": {"host_band_gap_eV": 0.36, "stable_charges": [0], "transition_levels": [], "formation_energy_with_fermi_level_at_valence_band_top_eV": {"0": 0.01}, "formation_energy_with_fermi_level_in_mid_gap_eV": 0.01, "growth_for_these_energies": {"favours_the_defect": "most", "chemical_potentials_from_elements_at_0_K_eV": {"Sn": -2.3, "Pb": -2.15}, "in_equilibrium_with": ["solid Ca₂Sn from the Materials Project"]}}, "ground_state": {"method": "r²SCAN", "program": "our DFT code", "energy_above_hull_meV_per_atom": 0, "magnetic_order": "none"}, "notes_on_the_results": {"notes": ["Aligned by the mean electrostatic potential, HSE06's valence-band top lies 0.02 eV below r²SCAN's, and its conduction-band bottom 0.03 eV above r²SCAN's, whose gap is 0.32 eV with the supercell's settings. These values leave out spin–orbit coupling, which narrows the ground state's gap by 0.12 eV. Unless it is said below, a deep level stays put while those edges move, so its depth changes by that edge's shift.", "The defect is neutral at every Fermi level, with no level in the gap.", "At a charge of 0, it has 9 Ca at 3.15 to 3.71 Å, where Pb had 9 Ca at 3.16 to 3.72 Å."], "on_the_method": {"known_error": "This sort of defect wasn't checked systematically, but donors' levels deeper than 0.1 eV were 0.4 eV from measured ones on average, and anion vacancies' 0.6 eV; formation energies were 0.5 eV off for Schottky and Frenkel pairs, nearly all in halides, and a like calculation of neutral oxygen vacancies was 0.8 eV off."}}, "run_times": {"this_property": ["Our DFT code, r²SCAN single point (12 atoms, 24 k-points): 11 s on 4 vCPUs (AMD EPYC).", "Our DFT code, HSE06 single point with band energies (12 atoms, 54 k-points, bands at 3 k-points): 3.8 min on 16 vCPUs (AMD EPYC).", "Our DFT code, r²SCAN single point with band energies (12 atoms, 54 k-points, bands at 4 k-points): 16 s on 4 vCPUs (AMD EPYC).", "Our DFT code, r²SCAN DFPT permittivity and Born charges with their ground state (12 atoms, 45 k-points): 4.2 min on 16 vCPUs (AMD EPYC).", "Our DFT code, r²SCAN DFPT Γ-point phonons with their ground state (12 atoms, 45 k-points): 14 min on 16 vCPUs (AMD EPYC).", "pydefect, finite-size charge corrections, 12 runs: 2 s each on 4 vCPUs (AMD EPYC), summing to 24 s.", "Its runs, timed or not, include those on the perfect crystal, and any on an element, but not those behind its hull of competing phases."]}}